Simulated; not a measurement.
{"formula": "Ti5TaC4", "space_group": "C2/m", "property": "orbital make-up of the electronic states", "method": {"name": "r²SCAN, with Löwdin's projections of the states", "program": "our DFT code", "known_error": "In our tests on 61 crystals, our DFT code and VASP agreed within 0.05 eV on a centre and 1 point on a share nine times in ten, but another choice of orbitals often changes a share by 10 to 60% of itself, and typically moves a centre by 0.1 eV, or by 0.3 for an early metal's d and 0.7 for a metal's p."}, "notes": ["Our DFT code projects the states on free atoms' orbitals, made orthogonal by Löwdin's method, and our own script averages over energy, so counts and shares are approximate.", "A shell's centre is the mean energy of the middle 80% of its filled states, over all its element's atoms, and its marks are the means around their 10% and 90% points. Its count includes its share of the bonds, so a formally empty shell has one too.", "Energies are from the Fermi level, and states are counted down to −17 eV. A shell may have gaps between its marks, so its centre is a mean and needn't be a level. Weight in a distant band can pull a mark far out, and the centre too.", "Densities of states are of both spins, and are converged to about 5%, except beside narrow peaks and in dips. Those at the Fermi level are averaged over about 0.1 eV, so beside a steep edge they take in its tail.", "The rest of the states lies in shells that aren't named, such as most elements' outer s, or in no orbital, as between the atoms. Most metals' empty p shells aren't projected on, so their neighbours' counts and shares take in part of that weight.", "These states are calculated without spin–orbit coupling, which would split Ta 5d."], "caution": "The crystal's structure or ground state is in some doubt; see the notes after the results.", "values": {"filled_shells": {"Ti 3d": {"electrons_per_atom": 2.8, "centre_eV": -2.38, "lower_mark_eV": -6.7, "upper_mark_eV": -0.3}, "Ta 5d": {"electrons_per_atom": 3.7, "centre_eV": null, "lower_mark_eV": null, "upper_mark_eV": -1.3}, "C 2p": {"electrons_per_atom": 3.4, "centre_eV": -3.76, "lower_mark_eV": -5.5, "upper_mark_eV": -2.2}}, "states_at_the_fermi_level_per_eV_per_atom": 0.4, "mean_states_per_eV_per_atom_in_ranges_from_the_fermi_level": {"−1.5 to 0 eV": 0.52, "−0.3 to 0 eV": 0.53, "0 to 0.3 eV": 0.49, "0 to 1.5 eV": 0.55}, "shares_at_the_fermi_level_percent": {"Ti 3d": 82, "C 2p": 7, "Ta 5d": 5, "the rest": 5}, "states_at_the_fermi_level_per_eV_per_atom_of_its_element": {"Ti 3d": 0.66, "Ta 5d": 0.21, "C 2p": 0.073}}, "structure": {"cell": {"a": 13.271, "b": 3.101, "c": 6.17, "beta": 105.03}, "sites": [["Ti", "2a", 0, 0, 0], ["Ti", "4i", 0.3318, 0, 0.1785], ["Ti", "4i", 0.335, 0, 0.648], ["Ta", "2c", 0, 0, 0.5], ["C", "4i", 0.1715, 0, 0.5933], ["C", "4i", 0.496, 0, 0.2411]], "relaxed_in": "r²SCAN", "starting_structure": "a calculated one from the Alexandria database"}, "ground_state": {"method": "r²SCAN", "program": "our DFT code", "energy_above_hull_meV_per_atom": 67, "magnetic_order": "antiferromagnetic"}, "notes_on_the_results": {"notes": ["Part of Ta 5d lies far down, among the s bands, which pull its lower mark down to −10.7 eV, and can pull its centre too, which comes out at −4.47 eV, so neither is given as a value.", "Within 1.5 eV of the Fermi level the density of states, per eV and atom and averaged over about 0.1 eV, is highest (0.74) at −1.25 eV. It stays above half of that from −1.68 to −0.63 eV, which reaches beyond those 1.5 eV. Within 1.5 eV of the Fermi level it is lowest (0.33) at −0.55 eV.", "The remaining notes are on the crystal's structure and ground state.", "Only some starts reach its moments, and DFT often gives such a metal moments that the real one lacks, so this one's may not be real."]}, "run_times": {"this_property": ["Our DFT code, r²SCAN single point with density of states (20 atoms, 432 k-points, 2,904-point k-mesh for the density of states, spin-polarised): 3.0 min on 16 vCPUs (AMD EPYC)."]}}